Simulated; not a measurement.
{"title": "HF replacing OH on (*O)₃Si(OH), with a neighbouring group of the surface as the proton's relay, on α-quartz SiO₂(10-10) with 7.6 vicinal silanols per nm²", "sort": "exchange of an end group", "process": "chemical etching, by neutral molecules or atoms in a vacuum, with no ions, light or solvent", "equation": "(*O)₃Si(OH) + HF(g) → (*O)₃SiF + H₂O(g)", "notation": "A star marks an atom that is bound to the rest of the solid, a dot a dangling bond, and (g) one molecule or atom in the gas.", "surface": "α-quartz SiO₂(10-10) with 7.6 vicinal silanols per nm².", "molecules": ["HF, hydrogen fluoride"], "series": [{"series": "A molecule breaks one of a surface atom's bonds (the etchant: HF; the surface: α-quartz SiO₂(10-10) with 7.6 vicinal silanols per nm²; the site: 1; the bond: to OH; the atom's end groups: (OH); the atom's bonds to the solid: 3)", "what_changes": "the proton's relay", "here": "a group of the surface"}, {"series": "A molecule breaks one of a surface atom's bonds (the etchant: HF; the proton's relay: a group of the surface; the atom's end groups: (OH); the atom's bonds to the solid: 3; the kind of bond: an end group's)", "what_changes": "the surface and its site", "here": "α-quartz SiO₂(10-10) with 7.6 vicinal silanols per nm²; site 1; (*O)₃Si(OH); bond to OH"}], "method": {"slab": "The slab was cut from the bulk crystal, with six planes of Si. Its lowest layers are held at the bulk's places, and their cut bonds are capped with OH. Its top was annealed with the learned potential PET-MAD-S 1.6, and r²SCAN+rVV10 then chose among several forms. For this record DFT relaxed all but the 50 held atoms of the slab's 120 (Si₃₀H₂₀O₇₀), in a periodic cell of 11.12 by 11.80 Å at 85° (1.31 nm²) that is 25 Å high. The cell's sides and the held atoms' places were set beforehand, with our DFT code, another plane-wave PAW code.", "dft": "Plane-wave PAW DFT in VASP 6.6.1, with a cutoff of 500 eV, the Γ point alone, Gaussian smearing of 0.01 eV and a dipole correction. Each gas is one molecule in a box, at the same cutoff. The PAW datasets are VASP's F_GW_new, H_GW, O_GW_new and Si, whose projectors are applied in real space on slabs. Structures were converged on r²SCAN+rVV10's own forces, to 0.03 eV/Å unless a doubt says otherwise, by our optimiser, in which a learned potential only chooses the next point. A few later relaxations took BFGS steps instead. Each energy is then a single point from a fresh start, with its total moment held at a whole number. Where a closed shell on a slab had orbitals that polarise easily, or a narrow gap, a start with opposed moments was tried too, and a triplet if that won, if the gap was narrow or, in r²SCAN+rVV10, if one atom had filled and empty levels close together. A molecule with a small gap was tried at other total moments. Other methods began from r²SCAN+rVV10's moments, and on a slab kept an open shell's total. The lowest state is given, and that search can miss a lower one. The values in HSE06-D3(BJ), rev-vdW-DF2 and RPBE are such single points on r²SCAN+rVV10's structures, and not those methods' own minima or saddles. RPBE has no dispersion term, so can put a state that dispersion binds, as it does a large adsorbed molecule, far too high. Short launches in RPBE start each run, seed its spins, and print the charges of r²SCAN+rVV10's orbitals, which they then hold still. Their energies and forces, of which VASP can warn, aren't used. HSE06's exact exchange is on VASP's coarser grid (PRECFOCK = Fast), which by an estimate puts about 1% of such cases off by 0.02 to 0.05 eV, or over 10% of a small value.", "search": "Paths were searched with the potential PET-MAD (PET-MAD-S 1.6, learned from r²SCAN without spin), with D3(BJ) added. From 2 choices of reacting atoms it relaxed 174 poses with the bonds half made, tried to climb from 3 of them to saddles, and drove the bonds from 16 other starts, and found 10 paths, repeats included. 4 of the lowest paths were then tried in DFT. The record gives one that runs downhill from the gas if there is one, and otherwise the lowest, preferring those without side reactions. Each saddle has a negative curvature in DFT, and was followed down on both sides. A lower path, or another reaction altogether, may exist. Any barrier between the gas and the path's start wasn't searched for in DFT. Beside those counts, a second search from 23 new starts, with another learned potential, offered DFT two further paths. The lowest product was also sought by a second search, from new starts. Paths were only sought at the bonds that have a relay nearby, but products at any of the site's like bonds.", "clusters": "A value “on a cluster” is the slab's in HSE06-D3(BJ), plus the named method's less HSE06-D3(BJ)'s on H9FO5Si2, which is cut from each structure around the reacting atoms, with H on its 6 cut bonds. A gas is its own cluster. Those runs are PySCF's, all-electron and scalar-relativistic (X2C), with density fitting and no counterpoise correction. The functionals are in x2c-TZVPPall with added diffuse functions, and the VV10 and rVV10 terms are evaluated on densities that were converged without them. CCSD(T) is on restricted Hartree–Fock orbitals in x2c-TZVPPall, with a frozen core, and without the empty natural orbitals that MP2 and HSE06 hardly fill. MP2 adds those orbitals and the step to x2c-QZVPPall with diffuse functions, without extrapolating. Whatever the cluster leaves out, such as most of a molecule's binding by dispersion, stays the hybrid's. As a test of the cut, the change from r²SCAN+rVV10 to HSE06-D3(BJ) in the barrier differs by 0.04 eV between cluster and slab, or 3% of that value. In six steps of deposition, ωB97M-V's values on a cluster lay a mean 0.07 eV (6%) from its values on the whole slab in our DFT code, mostly binding more, and 0.19 eV (25%) for one adsorption.", "zero_point_terms": "They are harmonic, from the vibrations of 11 atoms at and around the reacting bonds, with all the others held. DFT's are from central differences of 0.03 Å, which soften the turning of an X–H, so that a free H₂'s or HF's reads up to about 200i cm⁻¹. "}, "known_errors": ["Where 17 saddles from the same search were set against experiments, mostly for small molecules on silicon and metals, r²SCAN+rVV10's energy from the gas was off by 0.38 eV on average (70% of their mean size), and too low in 16. Against seven measured activation energies of eliminations from silanes, halodisilanes and germanes in the gas, r²SCAN+rVV10 with zero-point terms was off by 0.18 eV on average (8%), and missed our mark on the changes between like reactions (0.28 eV off, or about 100% of their mean size). On those molecules ωB97M-V (7%) and CCSD(T) (5%) met our marks. The highest step of one atom's removal didn't predict the measured activation energies of eight whole etches of Si and SiO₂, and missed our mark. Three of those, all by halogens or their atoms, had a stage for which no path to a stable product was found, and the other five were off by 0.8 eV on average (about 80%). These checks, and any counts of repeated searches, are from calculations in our DFT code, another code. The quickest 26 of 28 steps that were searched afresh in both codes had the same sort of outcome, though in one a search found only a part of the path. Their r²SCAN+rVV10 barriers and other energies differed by a mean 0.018 eV (under 2%), and by at most 0.05 eV but for two reaction energies (0.13 and 0.28 eV), whose searches probably found different products. The other 2 weren't compared.", "In a random 44 steps with a whole barrier, a harder search from another seed moved that by a mean 0.04 eV (3%), and lowered no highest saddle by over 0.05 eV, but in two it found only a barrier 0.3 or 0.5 eV (5 or 48%) higher. Of eight with a partial or stray path, it lowered one by 1.05 eV (75% of those barriers' mean). Of 11 with no barrier, it gave a saddle in one. ", "Energies are electronic ones, extrapolated to no smearing, with no zero-point, thermal or entropy terms and no spin–orbit coupling. They hold for this slab and coverage, and the slab's size wasn't varied for this case."], "doubts": ["Some of these results are doubtful; see the notes after them."], "reacting_bonds": {"mechanism_searched": "The reacting Si atom gains F, and the O atom from which it parts gains H. The proton goes by way of a neighbouring group of the surface, which takes it and gives up one of its own.", "site_and_mechanism": "by a relay", "bonds_to_form": ["Si71–F121", "O101–H122", "O111–H106"], "bonds_to_break": ["F121–H122", "O101–H106", "Si71–O111"]}, "outcome": "Three saddles were found on the path.", "values": [{"quantity": "barrier", "definition": "The energy of saddle 1 less that of the adsorbed complex. It's the path's largest rise from a minimum to a later saddle. The path itself starts 0.50 eV above the latter, and no barrier between those two was calculated. Each method takes its own largest such value, among the sound states that it calculated, so in CCSD(T) on a cluster, HSE06-D3(BJ) and ωB97M-V on a cluster it's from the adsorbed complex to saddle 2.", "eV": {"r²SCAN+rVV10": 1.54, "CCSD(T) on a cluster": 1.8, "HSE06-D3(BJ)": 1.73, "rev-vdW-DF2": 1.75, "RPBE": 2.2, "ωB97M-V on a cluster": 1.7}, "agreement": "The slab's 3 methods with dispersion span 0.21 eV, or 14% of r²SCAN+rVV10's value.", "zero_point_term_to_add_eV": {"r²SCAN+rVV10": 0.0}}, {"quantity": "saddle's energy from the gas", "definition": "The energy of saddle 1 less that of the reactants apart. It's negative where the saddle lies below the gas's level. Each method takes its own largest such value, among the sound states that it calculated, so in CCSD(T) on a cluster, HSE06-D3(BJ) and ωB97M-V on a cluster it's from the reactants apart to saddle 2.", "eV": {"r²SCAN+rVV10": 0.86, "CCSD(T) on a cluster": 1.2, "HSE06-D3(BJ)": 1.09, "rev-vdW-DF2": 1.12, "RPBE": 1.88, "ωB97M-V on a cluster": 1.08}, "agreement": "The slab's 3 methods with dispersion agree on the sign, and span 0.26 eV, or 30% of r²SCAN+rVV10's value. RPBE, without dispersion, has the same sign as r²SCAN+rVV10.", "zero_point_term_to_add_eV": {"r²SCAN+rVV10": 0.08}}, {"quantity": "reverse barrier", "definition": "The energy of saddle 1 less that of the path's end. It's the largest such rise on the way back from the path's end. Each method takes its own largest such value, among the sound states that it calculated, so in CCSD(T) on a cluster, HSE06-D3(BJ) and ωB97M-V on a cluster it's from the path's end to saddle 2.", "eV": {"r²SCAN+rVV10": 1.3, "CCSD(T) on a cluster": 1.55, "HSE06-D3(BJ)": 1.43, "rev-vdW-DF2": 1.4, "RPBE": 1.9, "ωB97M-V on a cluster": 1.45}, "agreement": "The slab's 3 methods with dispersion span 0.13 eV, or 10% of r²SCAN+rVV10's value.", "zero_point_term_to_add_eV": {"r²SCAN+rVV10": 0.0}}, {"quantity": "largest rise", "definition": "Each method's own largest rise from one state to a later one, between the reactants and the products, among the states that it calculated. In r²SCAN+rVV10 it's from the adsorbed complex to saddle 1.", "eV": {"r²SCAN+rVV10": 1.54, "CCSD(T) on a cluster": 1.8, "HSE06-D3(BJ)": 1.73, "rev-vdW-DF2": 1.75, "RPBE": 2.2, "ωB97M-V on a cluster": 1.7}, "agreement": "The slab's 3 methods with dispersion span 0.21 eV, or 14% of r²SCAN+rVV10's value.", "zero_point_term_to_add_eV": {"r²SCAN+rVV10": 0.0}}, {"quantity": "adsorption energy", "definition": "The energy of the adsorbed complex less that of the reactants apart. It's negative where the gas binds, before it reacts. Only places near the reacting sites were searched.", "eV": {"r²SCAN+rVV10": -0.68, "CCSD(T) on a cluster": -0.61, "HSE06-D3(BJ)": -0.64, "rev-vdW-DF2": -0.63, "RPBE": -0.32, "ωB97M-V on a cluster": -0.63}, "agreement": "The slab's 3 methods with dispersion agree on the sign, and span 0.05 eV, or 7% of r²SCAN+rVV10's value. RPBE, without dispersion, has the same sign as r²SCAN+rVV10.", "zero_point_term_to_add_eV": {"r²SCAN+rVV10": 0.08}}, {"quantity": "reaction energy", "definition": "The energy of the products apart less that of the reactants apart. It's negative where the step releases energy. The surface after was relaxed from this path's end, and may not be in its lowest form.", "eV": {"r²SCAN+rVV10": -0.02, "CCSD(T) on a cluster": -0.02, "HSE06-D3(BJ)": 0.01, "rev-vdW-DF2": 0.05, "RPBE": -0.04, "ωB97M-V on a cluster": -0.02}, "agreement": "The slab's 3 methods with dispersion lie on both sides of zero, and span 0.07 eV.", "zero_point_term_to_add_eV": {"r²SCAN+rVV10": -0.01}}, {"quantity": "reaction energy to the lowest product found", "definition": "The same equation's energy, to the lowest product found, which was built from another halogen's product of this step, and relaxed by DFT. No path to that product was calculated. This case's series take this value. Its route or site: by a relay. In it Si71 is bonded to F121, O77, O56 and O65; O101 is bonded to H122 and Si66; F121 is bonded to Si71; H122 is bonded to O101.", "eV": {"r²SCAN+rVV10": -0.14, "HSE06-D3(BJ)": -0.1, "rev-vdW-DF2": -0.06, "RPBE": -0.16}, "agreement": "The slab's 3 methods with dispersion agree on the sign, and span 0.08 eV, or 57% of r²SCAN+rVV10's value. RPBE, without dispersion, has the same sign as r²SCAN+rVV10."}, {"quantity": "reaction energy before anything leaves", "definition": "The energy of the path's end less that of the reactants apart.", "eV": {"r²SCAN+rVV10": -0.43, "CCSD(T) on a cluster": -0.35, "HSE06-D3(BJ)": -0.34, "rev-vdW-DF2": -0.28, "RPBE": -0.03, "ωB97M-V on a cluster": -0.37}, "agreement": "The slab's 3 methods with dispersion agree on the sign, and span 0.15 eV, or 35% of r²SCAN+rVV10's value.", "zero_point_term_to_add_eV": {"r²SCAN+rVV10": 0.08}}, {"quantity": "desorption energy of what leaves", "definition": "The energy of the products apart less that of the path's end. It includes the surface's relaxation afterwards, and no barrier to it was searched for.", "eV": {"r²SCAN+rVV10": 0.41, "CCSD(T) on a cluster": 0.33, "HSE06-D3(BJ)": 0.34, "rev-vdW-DF2": 0.33, "RPBE": -0.01, "ωB97M-V on a cluster": 0.35}, "agreement": "The slab's 3 methods with dispersion agree on the sign, and span 0.08 eV, or 20% of r²SCAN+rVV10's value.", "zero_point_term_to_add_eV": {"r²SCAN+rVV10": -0.09}}], "rate_constants": {"about": "log₁₀ of rates in s⁻¹ over one saddle at one site, by harmonic transition-state theory. Each takes its method's energies, and r²SCAN+rVV10's quantum vibrations of the atoms that the zero-point terms cover, with those under 50 cm⁻¹ raised to that. The spread is that of the methods with dispersion. It isn't the whole error, since tunnelling, other paths, anharmonic motion and the other atoms' entropy are left out. None is given where a barrier is too low for the theory, or from a molecule that the method binds by under 3kT. They haven't been checked against measurements, and aren't rates of growth or etching.", "tables": [{"of": "From the gas over saddle 1. It's for a free site and an ideal gas at 1 Torr, and holds while adsorbed molecules mostly desorb again. None is given where they would mostly fill the site. In CCSD(T) on a cluster, HSE06-D3(BJ) and ωB97M-V on a cluster another of the path's rises is larger, so there the step can be slower than this.", "rates": [{"celsius": 25, "log10_per_second": {"r²SCAN+rVV10": null, "CCSD(T) on a cluster": -17.4, "HSE06-D3(BJ)": -16.6, "rev-vdW-DF2": -17.7, "RPBE": -30.5, "ωB97M-V on a cluster": -16.0}}, {"celsius": 250, "log10_per_second": {"r²SCAN+rVV10": -6.7, "CCSD(T) on a cluster": -9.0, "HSE06-D3(BJ)": -8.6, "rev-vdW-DF2": -9.2, "RPBE": -16.5, "ωB97M-V on a cluster": -8.2}, "spread_in_decades": 2.5}, {"celsius": 600, "log10_per_second": {"r²SCAN+rVV10": -3.1, "CCSD(T) on a cluster": -4.5, "HSE06-D3(BJ)": -4.3, "rev-vdW-DF2": -4.6, "RPBE": -9.0, "ωB97M-V on a cluster": -4.1}, "spread_in_decades": 1.5}]}, {"of": "From the adsorbed complex over saddle 1. The molecule can desorb instead, so this doesn't rank gases by how readily they react. In CCSD(T) on a cluster, HSE06-D3(BJ) and ωB97M-V on a cluster another of the path's rises is larger, so there the step can be slower than this.", "rates": [{"celsius": 25, "log10_per_second": {"r²SCAN+rVV10": -14.0, "CCSD(T) on a cluster": -16.8, "HSE06-D3(BJ)": -16.6, "rev-vdW-DF2": -17.5, "RPBE": -25.1, "ωB97M-V on a cluster": -15.7}, "spread_in_decades": 3.5}, {"celsius": 250, "log10_per_second": {"r²SCAN+rVV10": -2.7, "CCSD(T) on a cluster": -4.3, "HSE06-D3(BJ)": -4.2, "rev-vdW-DF2": -4.7, "RPBE": -9.0, "ωB97M-V on a cluster": -3.7}, "spread_in_decades": 2.0}, {"celsius": 600, "log10_per_second": {"r²SCAN+rVV10": 3.3, "CCSD(T) on a cluster": 2.4, "HSE06-D3(BJ)": 2.5, "rev-vdW-DF2": 2.1, "RPBE": -0.5, "ωB97M-V on a cluster": 2.7}, "spread_in_decades": 1.2}]}, {"of": "Backwards from the path's end over saddle 1. The molecule can desorb instead, so this doesn't rank gases by how readily they react. In CCSD(T) on a cluster, HSE06-D3(BJ) and ωB97M-V on a cluster another of the path's rises is larger, so there the step can be slower than this.", "rates": [{"celsius": 25, "log10_per_second": {"r²SCAN+rVV10": -10.5, "CCSD(T) on a cluster": -13.1, "HSE06-D3(BJ)": -12.1, "rev-vdW-DF2": -12.2, "RPBE": null, "ωB97M-V on a cluster": -12.1}, "spread_in_decades": 2.6}, {"celsius": 250, "log10_per_second": {"r²SCAN+rVV10": -1.3, "CCSD(T) on a cluster": -2.8, "HSE06-D3(BJ)": -2.2, "rev-vdW-DF2": -2.3, "RPBE": null, "ωB97M-V on a cluster": -2.2}, "spread_in_decades": 1.5}, {"celsius": 600, "log10_per_second": {"r²SCAN+rVV10": 3.5, "CCSD(T) on a cluster": 2.6, "HSE06-D3(BJ)": 2.9, "rev-vdW-DF2": 2.9, "RPBE": null, "ωB97M-V on a cluster": 2.9}, "spread_in_decades": 0.9}]}]}, "notes": ["Where two minima follow each other on the path, the saddle between them wasn't located. They can differ in conformation or in bonding."], "states": {"about": "All of these are r²SCAN+rVV10's, unless a key names another method. An atom's number is its place in the cell, and a bonded neighbour is any atom within about 1.3 times the sum of the covalent radii, which at a saddle can be a mere contact. Energies count from the surface before the step, with any arriving gas far away. An imaginary wavenumber is from DFT's curvature along a direction that the optimiser's model gave, so its size is roughly a lower limit. Stiff vibrations are the harmonic ones above 1300 cm⁻¹, of the atoms around the reacting bonds alone. A slab's gap and edges are those of the whole thin slab at its k-points, surface states and underside included, so they aren't the material's own. Where a molecule has no bound empty level, its LUMO is a state of its box. The dipole is the whole cell's, and is positive where its positive end is on top. Bader's charges are from VASP's smooth valence density, in basins that critic2 found, and in tests lay up to 0.23 e from those of our DFT code (about 6% of Si's, and 10% of H's). ", "in_order": [{"state": "the surface before the step", "is": "a minimum", "lengths_Å": {"O111–H106": 3.24, "O101–H106": 0.97, "Si71–O111": 1.61}, "stiff_vibrations_per_cm": [3404, 3635], "bonded_neighbours_Å": {"Si71": "O77 1.61, O111 1.61, O56 1.62, O65 1.63", "O101": "H106 0.97, Si66 1.64", "H106": "O101 0.97", "O111": "H116 0.98, Si71 1.61"}, "bader_charges_e": {"Si71": 3.24, "O101": -1.5, "H106": 0.7, "O111": -1.51}, "gap_eV": {"r²SCAN+rVV10": 6.44, "HSE06-D3(BJ)": 7.54}, "band_edges_from_the_vacuum_eV": {"r²SCAN+rVV10": {"highest_filled": -8.5, "lowest_empty": -2.06}, "HSE06-D3(BJ)": {"highest_filled": -9.41, "lowest_empty": -1.87}}, "dipole_e_Å": -0.24}, {"state": "the arriving gas", "is": "a molecule of HF", "lengths_Å": {"F121–H122": 0.92}, "stiff_vibrations_per_cm": [4055], "bonded_neighbours_Å": {"F121": "H122 0.92", "H122": "F121 0.92"}, "bader_charges_e": {"F121": -0.77, "H122": 0.77}, "homo_lumo_gap_eV": {"r²SCAN+rVV10": 9.72, "HSE06-D3(BJ)": 10.73}}, {"state": "the adsorbed complex", "is": "a minimum off the path, the lowest that was found with the gas whole, which may lie at another site", "energy_eV": -0.68, "lengths_Å": {"F121–H122": 0.98, "H122–O114": 1.5, "F121–H106": 1.59}, "stiff_vibrations_per_cm": [2917, 3257, 3338], "bonded_neighbours_Å": {"H106": "O101 0.99", "O114": "H119 0.99, Si74 1.63", "F121": "H122 0.98", "H122": "F121 0.98"}, "bader_charges_e": {"H106": 0.72, "O114": -1.5, "F121": -0.8, "H122": 0.77, "sum over the atoms from the gas": -0.03}, "gap_eV": {"r²SCAN+rVV10": 6.42, "HSE06-D3(BJ)": 7.52}, "dipole_e_Å": -0.37}, {"state": "the path's start", "is": "a minimum", "energy_eV": -0.18, "lengths_Å": {"Si71–F121": 6.15, "O101–H122": 1.68, "O111–H106": 1.73, "F121–H122": 0.95, "O101–H106": 0.98, "Si71–O111": 1.64}}, {"state": "saddle 1", "is": "a saddle", "energy_eV": 0.86, "lengths_Å": {"Si71–F121": 2.53, "O101–H122": 1.42, "O111–H106": 1.79, "F121–H122": 0.98, "O101–H106": 0.98, "Si71–O111": 1.65}, "angles_deg": {"H122–F121–Si71": 108, "O111–Si71–F121": 71, "F121–H122–O101": 158, "H106–O101–H122": 86, "O101–H106–O111": 146, "Si71–O111–H106": 122}, "stiff_vibrations_per_cm": [2789, 3427, 3767], "bonded_neighbours_Å": {"Si71": "O65 1.61, O56 1.62, O77 1.63, O111 1.65", "O101": "H106 0.98, Si66 1.65", "H106": "O101 0.98", "O111": "H116 0.97, Si71 1.65", "F121": "H122 0.98", "H122": "F121 0.98"}, "bader_charges_e": {"Si71": 3.25, "O101": -1.48, "H106": 0.7, "O111": -1.45, "F121": -0.82, "H122": 0.75}, "gap_eV": {"r²SCAN+rVV10": 6.25, "HSE06-D3(BJ)": 7.36}, "dipole_e_Å": -0.03}, {"state": "intermediate 1", "is": "a minimum", "energy_eV": 0.82, "lengths_Å": {"Si71–F121": 2.06, "O101–H122": 1.29, "O111–H106": 2.0, "F121–H122": 1.04, "O101–H106": 0.98, "Si71–O111": 1.66}}, {"state": "saddle 2", "is": "a saddle", "energy_eV": 0.85, "lengths_Å": {"Si71–F121": 1.8, "O101–H122": 1.06, "O111–H106": 1.5, "F121–H122": 1.33, "O101–H106": 1.05, "Si71–O111": 1.71}, "angles_deg": {"H122–F121–Si71": 119, "O111–Si71–F121": 83, "F121–H122–O101": 150, "H106–O101–H122": 89, "O101–H106–O111": 148, "Si71–O111–H106": 117}, "stiff_vibrations_per_cm": [1634, 2205, 2628, 3758], "bonded_neighbours_Å": {"Si71": "O56 1.64, O65 1.66, O77 1.69, O111 1.71, F121 1.80", "O101": "H106 1.05, H122 1.06, Si66 1.70", "H106": "O101 1.05", "O111": "H116 0.97, Si71 1.71", "F121": "Si71 1.80", "H122": "O101 1.06"}, "bader_charges_e": {"Si71": 3.27, "O101": -1.45, "H106": 0.7, "O111": -1.46, "F121": -0.83, "H122": 0.69}, "gap_eV": {"r²SCAN+rVV10": 6.1, "HSE06-D3(BJ)": 7.2}, "dipole_e_Å": 0.05}, {"state": "intermediate 2", "is": "a minimum", "energy_eV": 0.47, "lengths_Å": {"Si71–F121": 1.66, "O101–H122": 0.97, "O111–H106": 1.01, "F121–H122": 2.27, "O101–H106": 1.65, "Si71–O111": 1.84}}, {"state": "intermediate 3", "is": "a minimum", "energy_eV": 0.16, "lengths_Å": {"Si71–F121": 1.62, "O101–H122": 0.96, "O111–H106": 0.98, "F121–H122": 2.42, "O101–H106": 1.91, "Si71–O111": 2.03}}, {"state": "saddle 3", "is": "a saddle", "energy_eV": 0.18, "lengths_Å": {"Si71–F121": 1.61, "O101–H122": 0.96, "O111–H106": 0.97, "F121–H122": 1.99, "O101–H106": 2.16, "Si71–O111": 2.2}, "angles_deg": {"H122–F121–Si71": 110, "O111–Si71–F121": 72, "F121–H122–O101": 128, "H106–O101–H122": 91, "O101–H106–O111": 143, "Si71–O111–H106": 109}, "stiff_vibrations_per_cm": [1626, 3511, 3697, 3784], "bonded_neighbours_Å": {"Si71": "F121 1.61, O77 1.62, O56 1.63, O65 1.67, O111 2.20", "O101": "H122 0.96, Si66 1.62", "H106": "O111 0.97", "O111": "H106 0.97, H116 0.97, Si71 2.20", "F121": "Si71 1.61", "H122": "O101 0.96"}, "bader_charges_e": {"Si71": 3.27, "O101": -1.48, "H106": 0.67, "O111": -1.37, "F121": -0.85, "H122": 0.68}, "gap_eV": {"r²SCAN+rVV10": 6.37, "HSE06-D3(BJ)": 7.47}, "dipole_e_Å": -0.15}, {"state": "the path's end", "is": "a minimum", "energy_eV": -0.43, "lengths_Å": {"Si71–F121": 1.58, "O101–H122": 0.98, "O111–H106": 0.97, "F121–H122": 2.44, "O101–H106": 3.2, "Si71–O111": 4.29}, "stiff_vibrations_per_cm": [1619, 3481, 3667, 3799], "bonded_neighbours_Å": {"Si71": "F121 1.58, O77 1.61, O65 1.61, O56 1.61", "O101": "H122 0.98, Si66 1.60", "H106": "O111 0.97", "O111": "H116 0.96, H106 0.97", "F121": "Si71 1.58", "H122": "O101 0.98"}, "bader_charges_e": {"Si71": 3.27, "O101": -1.49, "H106": 0.65, "O111": -1.27, "F121": -0.84, "H122": 0.69}, "gap_eV": {"r²SCAN+rVV10": 6.09, "HSE06-D3(BJ)": 7.2}, "dipole_e_Å": -0.18}, {"state": "the surface after the step", "is": "a minimum", "lengths_Å": {"Si71–F121": 1.59, "O101–H122": 0.96, "F121–H122": 1.83}, "stiff_vibrations_per_cm": [3777], "bonded_neighbours_Å": {"Si71": "F121 1.59, O77 1.60, O56 1.61, O65 1.61", "O101": "H122 0.96, Si66 1.61", "F121": "Si71 1.59", "H122": "O101 0.96"}, "bader_charges_e": {"Si71": 3.26, "O101": -1.5, "F121": -0.84, "H122": 0.7}, "gap_eV": {"r²SCAN+rVV10": 6.22, "HSE06-D3(BJ)": 7.33}, "band_edges_from_the_vacuum_eV": {"r²SCAN+rVV10": {"highest_filled": -8.18, "lowest_empty": -1.96}, "HSE06-D3(BJ)": {"highest_filled": -9.11, "lowest_empty": -1.78}}, "dipole_e_Å": -0.18}, {"state": "the leaving gas", "is": "a molecule of H₂O", "lengths_Å": {"O111–H106": 0.96}, "stiff_vibrations_per_cm": [1635, 3786, 3890], "bonded_neighbours_Å": {"H106": "O111 0.96", "O111": "H106 0.96, H116 0.96"}, "bader_charges_e": {"H106": 0.62, "O111": -1.25}, "homo_lumo_gap_eV": {"r²SCAN+rVV10": 7.19, "HSE06-D3(BJ)": 7.96}}]}, "structures": {"about": "Positions in Å of the reacting groups and the atoms that hold them, with the vacuum along +z. The minima and saddles are r²SCAN+rVV10's. The slab is periodic in its plane, so two bonded atoms may be printed a cell apart.", "the path's start": "O56 4.52 10.91 12.42; O65 2.58 9.30 13.29; Si66 3.74 14.31 13.43; Si71 4.00 9.96 13.63; O77 5.07 8.80 13.93; O101 3.08 13.47 14.65; H106 3.29 12.52 14.79; O111 3.85 10.89 14.97; H116 4.58 10.84 15.60; F121 1.56 15.08 16.01; H122 2.07 14.38 15.63", "saddle 1": "O56 4.24 10.83 12.26; O65 2.43 9.45 13.68; Si66 3.90 14.48 13.33; Si71 3.91 10.10 13.67; O77 4.96 8.87 13.82; O101 3.75 13.62 14.73; H106 4.32 12.83 14.87; O111 4.38 11.04 14.94; H116 5.20 10.70 15.33; F121 2.25 11.98 13.95; H122 2.71 12.71 14.42", "saddle 2": "O56 4.26 10.75 12.17; O65 2.38 9.29 13.73; Si66 3.77 14.47 13.39; Si71 3.73 10.26 13.64; O77 4.84 9.00 13.90; O101 3.43 13.43 14.69; H106 4.11 12.66 14.91; O111 4.41 11.18 14.91; H116 5.25 10.82 15.20; F121 2.55 11.62 13.55; H122 2.77 12.71 14.29", "saddle 3": "O56 4.52 10.93 12.49; O65 2.66 9.25 13.06; Si66 3.84 14.28 13.40; Si71 3.99 9.99 13.73; O77 4.98 8.76 14.05; O101 3.41 13.32 14.63; H106 5.05 12.01 15.13; O111 5.40 11.11 15.00; H116 6.37 11.14 14.96; F121 3.16 10.65 14.94; H122 2.80 12.58 14.58", "the path's end": "O56 4.55 10.92 12.46; O65 2.61 9.31 13.34; Si66 3.76 14.29 13.34; Si71 4.05 9.95 13.65; O77 5.12 8.77 13.88; O101 3.12 13.30 14.42; H106 5.75 13.90 16.15; O111 5.16 13.15 16.29; H116 5.62 12.38 15.94; F121 4.02 10.75 15.00; H122 3.66 13.16 15.23"}, "notes_on_the_results": {"doubts": ["The path's start lies 0.50 eV above the adsorbed complex. No path up to it was converged, so a higher saddle may lie there."]}, "run_times": ["search for the step's paths with the learned potential PET-MAD and D3(BJ) (122 atoms): 4,783 s on 16 vCPUs (AMD EPYC).", "starts for a second search with the learned potential PET-MAD and D3(BJ) (122 atoms): 448 s on 8 vCPUs (AMD EPYC).", "searches for saddles and their ends with a learned potential, and not DFT (122 atoms): 242 s on one shared H100.", "single points on a second search's paths with the learned potential PET-MAD and D3(BJ) (122 atoms): 214 s on 4 vCPUs (AMD EPYC).", "search for the lowest product with the learned potential PET-MAD and D3(BJ), 2 runs (122 atoms): 496 to 649 s each on 16 vCPUs (AMD EPYC).", "first guesses at the step's saddles with the learned potential PET-MAD and D3(BJ) (122 atoms): 558 s on 16 vCPUs (AMD EPYC).", "relaxations with a learned potential, and not DFT (119 atoms): 20 s on one shared H100.", "checks of the proposed structures with the learned potential PET-MAD and D3(BJ) (122 atoms): 37 s on 8 vCPUs (Intel Xeon).", "single points of a molecule or a capped cluster in HSE06-D3(BJ), ωB97M-V, r²SCAN+rVV10, in a triple-zeta basis, in PySCF, 9 runs (2 to 17 atoms): 10 to 100 s each on 8 vCPUs (AMD EPYC).", "CCSD(T) of a molecule or a capped cluster in a triple-zeta basis, with MP2 in a quadruple-zeta one, in PySCF, 7 runs (14 to 17 atoms): 116 to 450 s each on 16 vCPUs (AMD EPYC).", "CCSD(T) of a molecule or a capped cluster in a triple-zeta basis, with MP2 in a quadruple-zeta one, in PySCF, 2 runs (2 to 3 atoms): 6 to 10 s each on 8 vCPUs (AMD EPYC)."]}